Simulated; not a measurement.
{"formula": "SrIr2Al5", "space_group": "Immm", "property": "plasma frequency and Fermi velocity", "method": {"name": "r²SCAN", "program": "The DFT code and BoltzTraP2 26.3.1", "known_error": "In our tests on 28 metals, its plasma frequencies missed the measured ones by 13% in the median and were mostly too high, most of all in the magnets Fe and FeSn, at 1.7 and 2.6 times the measured."}, "notes": ["BoltzTraP2 interpolated the bands from 560 irreducible k-points. The sums over the Fermi surface are at 300 K, without spin–orbit coupling. The plasma frequency is Drude's, unscreened. All electrons are taken to have one mean free path λ, which isn't calculated. Correlations that make electrons heavier are left out."], "structure": {"cell": {"a": 4.077, "b": 7.322, "c": 10.187}, "sites": [["Sr", "2a", 0, 0, 0], ["Ir", "4j", 0.5, 0, 0.2679], ["Al", "2d", 0.5, 0, 0.5], ["Al", "8l", 0, 0.1897, 0.3351]], "relaxed_in": "r²SCAN", "starting_structure": "a calculated one from the Alexandria database"}, "values": {"plasma_frequency_eV": 4.66, "rms_fermi_velocity_1e5_m_per_s": 6.2, "resistivity_times_mean_free_path_1e-16_ohm_m2": 14.4, "lowest_plasma_frequency_eV": 4.05, "highest_plasma_frequency_eV": 5.61, "resistivity_times_mean_free_path_along_best_axis_1e-16_ohm_m2": 10.2, "resistivity_times_mean_free_path_along_worst_axis_1e-16_ohm_m2": 18.3}, "ground_state": {"method": "r²SCAN", "program": "dft", "energy_above_hull_meV_per_atom": 31, "magnetic_order": "none"}, "notes_on_the_results": {"notes": ["The plasma frequency is 5.61 eV along a, 4.17 along c and 4.05 along b, with a root mean square of 4.66. On their own k-mesh, these sums have 0.41 states per eV and atom at the Fermi level.", "The resistivity times λ is 10.2 × 10⁻¹⁶ Ω m² along a, 18.2 along b and 18.3 along c, with a harmonic mean of 14.4."]}, "run_times": {"this_property": ["r²SCAN single point with band energies (8 atoms, 288 k-points, bands at 98 k-points): 17 s on 4 vCPUs (AMD EPYC).", "r²SCAN single point with band energies, 4 runs (8 atoms, 288 k-points): from 8 s (bands at 560 k-points) to 12 s (bands at 320 k-points) on 16 vCPUs (AMD EPYC), summing to 41 s.", "BoltzTraP2, band interpolation and Boltzmann transport, 3 runs (8 atoms, 6 bands): from 6 s (98 irreducible k-points) to 11 s (244 irreducible k-points) on 4 vCPUs (AMD EPYC), summing to 27 s.", "Together these used 14 vCPU-minutes."]}}